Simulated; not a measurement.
{"formula": "Zr2CoNi", "space_group": "P-1", "property": "magnetic ground state among collinear orders", "method": {"name": "r²SCAN", "program": "dft", "known_error": "On metals of V to Ni other than oxides and halides in our tests, it told rightly whether a magnet has a net moment or is an antiferromagnet in 82 of 96, made strong magnets' net moments 14% too large on average, and gave moments to 13 of 22 that have no magnetic order. Its competing phases and elements may have used any of our builds. Put on one zero, their energies agreed within 0.13 meV per atom in nine of ten, but about one magnetic run in fifty ended in another state."}, "notes": ["The moments are spins alone, and a site's is that within a sphere whose radius is about 0.4 of its atom's shortest bond.", "A label such as Zr2 counts that element's sites, in the structure's order.", "r²SCAN puts the magnetic metals Cr, Fe and Co too low in energy beside many of their compounds, so one that has been made can seem unstable, most of all where that element is among its competing phases.", "Plain r²SCAN's moments in the antiferromagnetic metals that we tested were about right where the measured ones are large, but 1 to 2 μB too high where those are about 2 μB or less. Plain r²SCAN also gives moments, small or large, to many metals that have no magnetic order."], "caution": "Some of these results are doubtful; see the notes after them.", "structure": {"cell": {"a": 4.992, "b": 5.148, "c": 5.294, "alpha": 79.19, "beta": 75.91, "gamma": 84.65}, "sites": [["Zr", "2i", 0.1704, 0.2261, 0.0312], ["Zr", "2i", 0.2641, 0.6696, 0.3898], ["Co", "2i", 0.3666, 0.7139, 0.8666], ["Ni", "2i", 0.2556, 0.1196, 0.544]], "relaxed_in": "r²SCAN", "starting_structure": "a calculated one from the Alexandria database"}, "values": {"magnetic_order": "antiferromagnetic", "kind_of_order_is_decided_in_this_method": false, "net_moment_μB_per_formula_unit": 0.0, "site_moments_μB": {"Zr2": [0.03, -0.03], "Co": [0.64, -0.64]}, "list_of_orders": [{"order": "the ground state's order (spins opposed in none of the Co–Co pairs at 2.76 Å, all at 4.00 Å and all at 4.22 Å)", "energy_meV_per_magnetic_atom": -1.6}, {"order": "no moments", "energy_meV_per_magnetic_atom": 0}]}, "ground_state": {"method": "r²SCAN", "program": "dft", "energy_above_hull_meV_per_atom": 103}, "notes_on_the_results": {"notes": ["By their coarse meshes of k-points, the list's energies can be several meV off.", "Another structure of this formula, one from the Materials Project in space group Amm2, lies 56 meV per atom below the crystal.", "The magnetic order is undecided, since the lowest states are too close to rank with confidence. The values are for one of them. Spins are parallel out to 2.80 Å, and opposed in all of the Co–Co pairs at 3.96 Å and in all at 4.25 Å. The spins form alternating (111) layers, 3.4 Å apart. DFT often gives a metal weak moments that the real one lacks, so this one's may not be real.", "This is the lowest state found from 18 collinear starts. The list's distances and energies, per Co, are from rougher runs with fewer k-points, on the structure relaxed from parallel spins. With the two compared states relaxed and with the full k-points, this state lies 2.6 meV per Co below the state without moments."]}}